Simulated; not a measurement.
{"formula": "PoO2", "space_group": "Fm-3m", "property": "self-trapping of a carrier as a small polaron", "of": {"carrier": "hole"}, "method": {"name": "r²SCAN supercell at one k-point, searched from several distortions in PBEsol, with the carrier's self-interaction avoided by taking its energy from an orbital of the distorted, neutral cell and its forces from a run with a twentieth of it, and corrected for the cell's size", "program": "VASP 6.6.1, with our DFT code for the permittivities, and pydefect 0.10.1 for the correction", "known_error": "In 34 cases in oxides and halides, of which only three were free holes, it agreed with measurement on whether a carrier traps itself."}, "notes": ["The supercell has 60 atoms, and its images lie 10.2 Å apart. In that cell, at one mean-value k-point, away from Γ, VASP relaxed three starting distortions with PBEsol, and then with r²SCAN the two lowest that stayed localised. In r²SCAN, at that k-point, the undistorted cell's highest filled orbital is 82% on O and 18% on Po, counting only what lies within spheres about the atoms. The hole's level is the energy of the highest filled orbital of the distorted, neutral cell.", "The values leave out spin–orbit coupling.", "The remaining notes are on the crystal's structure and ground state.", "A real form can lie above another if it is made at high pressure or temperature. DFT can also misrank two forms, as r²SCAN puts rutile above anatase, and hcp Co above bcc.", "Nearly all the compounds of Po from which the hull is built are copies of like elements' compounds, so a missing competing phase is likelier than usual.", "Without spin–orbit coupling, the gap in r²SCAN of a compound of Pb, Bi or Po can be far wider than the real one, as it is in PbTe and Bi₂Te₃.", "With spin–orbit coupling a gap in r²SCAN is usually too narrow, so it needn't be nearer the real one than the gap without."], "caution": "Some of these results are doubtful; see the notes after them.", "structure": {"cell": {"a": 5.453}, "sites": [["Po", "4a", 0, 0, 0], ["O", "8c", 0.25, 0.25, 0.25]], "relaxed_in": "r²SCAN", "starting_structure": "a measured one from the Crystallography Open Database"}, "values": {"trapping_energy_eV": null}, "ground_state": {"method": "r²SCAN", "program": "our DFT code", "energy_above_hull_meV_per_atom": 73, "magnetic_order": "none"}, "notes_on_the_results": {"notes": ["The numbers below aren't settled, and the hole may not be trapped at all, since it is spread over many atoms, and bound only by the correction for the cell's size.", "The hole traps itself, and gains 0.24 eV over a free one at the valence-band top. Its level lies 0.96 eV above that edge, and the distortion costs 0.72 eV of that.", "18% of its orbital is on one O, with 17% on one Po and 46% in all on four more O, up to 4.4 Å away. The first O's 4 bonds to Po, of 2.36 Å, change by between −0.20 and +0.34 Å. The O moves 0.26 Å relative to those neighbours. Of the atoms that hold it, two O close from 3.86 to 3.32 Å.", "These energies already include pydefect's correction for the cell's small size, mostly for the ions' polarisation beyond it. It lowers the hole's energy by 0.32 eV and deepens its level by 0.57 eV, but those parts depend on the supercell, and only the totals belong to the crystal. The correction uses a high-frequency permittivity of 7.5, and a static permittivity of over 200.", "Other starting structures left the hole on and around one Po (one with 8 O neighbours), 0.34 eV higher, or on a pair of O that were 2.73 Å apart, 0.24 eV higher in PBEsol.", "Hopping barrier: not settled, since in r²SCAN the carrier didn't stay between the two sites as the atoms relaxed at a hop's midpoint. For information only, the runs gave 0.10 eV for that midpoint in PBEsol.", "The remaining notes are on the crystal's structure and ground state.", "Its volume ends 9% smaller than in the measured structure from which it began, which is beyond the usual error.", "The crystal lies 73 meV per atom above another structure of this formula, one built by analogy with a form of TeO₂, in space group Pbca."]}, "run_times": {"this_property": ["Our DFT code, r²SCAN single point (3 atoms, 6×6×6 k-mesh): 2 s on 4 vCPUs (AMD EPYC).", "Our DFT code, r²SCAN DFPT Γ-point phonons, permittivity and Born charges with their ground state (3 atoms, 6×6×6 k-mesh, 6×6×6 k-mesh for the field's response in a reduced basis, 10×10×10 k-mesh for the sum of the electric susceptibility): 22 s on 4 vCPUs (Intel Xeon 6975P-C).", "Our DFT code, r²SCAN DFPT Γ-point phonons with their ground state (3 atoms, 1,024 k-points): 1.9 min on 4 vCPUs (AMD EPYC 7R43).", "pydefect, finite-size charge corrections, 13 runs: 2 to 3 s each on 4 vCPUs (AMD EPYC), summing to 37 s."]}}